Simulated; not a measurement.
{"property": "binding of a point defect to a dislocation", "host": "SiC", "host_structure": "zinc-blende", "dislocation": "Lomer edge dislocation", "burgers_vector": "1/2⟨110⟩, 3.08 Å long", "line": "⟨110⟩", "glide_plane": "{001}", "core": "C core", "form": "5/7 ring (rings as seen along the line)", "defect": "Mg in place of Si", "series": ["Substitutes for Si, and its vacancy, at the Lomer edge dislocation (C core) in 3C-SiC, by defect", "Mg in place of Si at the dislocations of 3C-SiC, by dislocation"], "definition": "The defect's energy in the perfect crystal less that at its best place found at the core, each over the same cell without it, so that a positive value means attraction. The defect is defined by the atoms added and removed, and may take any shape. The main value has the Fermi level at the middle of each method's own gap, and on each side the charge that HSE06 makes stable there, among those found. The cores' own bands keep their filling.", "cell": "A periodic cell of 560 atoms, 12.3 Å long along the line, has two straight dislocations of opposite sign. Each lies 15 Å from the nearest other, and the cell was strained to cancel its mean stress, except along the line. The two cores are chemically unlike. One dislocation takes the defect.", "method": "Plane-wave PAW DFT in our DFT code, at 0 K, with no vibrations or spin–orbit coupling. Every run has a cutoff of 330 eV (the middle of its fade, and below the program's default for many elements) and Gaussian smearing of 0.01 eV. r²SCAN relaxed the structures, at its own lattice. The values in HSE06 and a dielectric-dependent r²SCAN hybrid (15.3% exact exchange, which is 1/ε∞ in r²SCAN) are single points on those. Each supercell's energy follows our DFT code's search for lower electronic states, magnetic ones included. The reference is a perfect supercell of 576 atoms with the same length along the line. Forces are under 0.02 eV/Å, at the k-point (¼, ¼, ¼). Charged cells have Kumagai and Oba's correction, with r²SCAN's static permittivity (a mean of 9.8), and the two cells are aligned by the potential at the atoms farthest from the cores. A charge counts only where our own test finds its carriers bound to the defect, and not spread through the cell or along a core. A carrier that only a hybrid's own relaxation would trap is missed.", "search": "At the core the learned potential PET-MAD made 55 relaxations, from unlike sites and from random leaps. At each charge of the main search another learned potential relaxed 32 starts. DFT relaxed 10 structures: the lowest of those and some sites picked for their strain or bonding, and at other charges its own lowest and some with a bond opened. The perfect crystal was searched likewise, with 7 in DFT.", "known_errors": "This kind of calculation missed its small check against measurements. In Si, r²SCAN binds neutral O 44% and neutral B 90% more strongly than measured, and neutral Au 53% more weakly, though measurements average over sites. A weaker check of sites, mostly against images of nitride alloys, passed with 9 of 10: in eight cases in GaN, AlN and diamond (four from one experiment) r²SCAN puts the solute on the observed side of the core, as its size alone would, and in GaN it picks the dislocation that gathers more Al, but not the one that gathers more Mg. Binding energies in other hosts, and the charge levels, are unchecked. In 15 repeats, a cell with 1.8 times the atoms changed r²SCAN's binding by 0.025 eV (3%) on average, and by up to 0.08 eV (20%) for a charged dopant in GaAs. In 5, a longer line changed it by 0.016 eV (1%) on average. In 29 random cases, two searches from different seeds, one twice as wide and neither with exchanges of atoms, gave main values within 0.05 eV in 25. For a vacancy and an interstitial in SiC they differed by 0.6 and 0.7 eV (19 and 66%). In 6 cases the energy at some charge differed by over 0.1 eV, so the other charges and the levels are less sure. On 67 bindings in 14 semiconductors, r²SCAN in VASP differed by 0.024 eV (2%) on average, and at most by 0.18 eV (43%), for Cu in InP. That leaves out five in which VASP ended in another spin state, and those in which it gave no value. In 58 tests of r²SCAN, PBEsol and RPBE on small cells, these settings gave forces within 0.5% of those at 600 eV with the default cores.", "doubts": ["Some of these results are doubtful; see the notes after them."], "charge": {"at_the_core": -1, "in_the_perfect_crystal": -1}, "binding_energy_eV": {"r²SCAN": 2.44, "HSE06": 2.45, "dielectric-dependent r²SCAN hybrid": 2.49}, "agreement": "All find attraction. They span 0.05 eV, or 2% of their mean size.", "by_charge": {"+2": {"r²SCAN at the core": "not calculated", "r²SCAN in the perfect crystal": "leaves holes in a band"}, "+1": {"r²SCAN at the core": "4 C at 2.03–2.14 Å, 1.0 μB, but not stable while the clean core is neutral, so the core itself may hold these carriers", "r²SCAN in the perfect crystal": "4 C at 2.12 Å, 3.0 μB"}, "0": {"r²SCAN at the core": "4 C at 1.99–2.17 Å, 0.0 μB, and metastable, as freeing carriers to a band gains 1.27 eV", "r²SCAN in the perfect crystal": "4 C at 2.06–2.15 Å, 2.0 μB"}, "−1": {"r²SCAN at the core": "4 C at 2.22–2.27 Å, 1.0 μB", "r²SCAN in the perfect crystal": "4 C at 2.06–2.17 Å, 1.0 μB", "binding_eV": {"r²SCAN": 2.44, "HSE06": 2.45}}, "−2": {"r²SCAN at the core": "4 C at 2.17–2.26 Å, 0.0 μB", "r²SCAN in the perfect crystal": "4 C at 2.08 Å, 0.0 μB", "binding_eV": {"r²SCAN": 2.58, "HSE06": 2.58}}}, "charge_levels": {"about": "Transitions between the charges that count, in eV above the perfect crystal's valence edge, so with no shallow, hydrogen-like ones. HSE06 has only the charges that r²SCAN makes stable in or near its gap, at the core or in the crystal. The core's are given only within the window in which the clean core stays neutral, as judged by the clean array's bands and by opening a bond to trap two carriers.", "r²SCAN": {"crystal's_gap": 1.72, "in_the_perfect_crystal": {"+1/0": 0.21, "0/−1": 0.53, "−1/−2": 1.0}, "window": [0.34, 1.66], "at_the_core": {"−1/−2": 0.87}, "binding_eV_with_the_Fermi_level_at_the_window's_ends": [2.26, 2.58]}, "HSE06": {"crystal's_gap": 2.23, "in_the_perfect_crystal": {"+1/0": 0.48, "0/−1": 0.8, "−1/−2": 1.29}, "window": [0.34, 2.18], "at_the_core": {"−1/−2": 1.16}, "binding_eV_with_the_Fermi_level_at_the_window's_ends": [1.86, 2.58]}}, "by_place": {"about": "r²SCAN's binding at each unlike place that it relaxed, with the charge 0 there and in the perfect crystal. It leaves out 2 where the defect didn't hold that charge or the other dislocation changed, which may be lower. ", "columns": ["x from the core's middle (Å)", "y", "the clean site's volume (% over the crystal's)", "nearest atoms", "binding (eV)"], "rows": [[1.4, 1.3, -6.4, "4 C at 1.99–2.17 Å, with 0 μB, for 2 in the crystal", 0.65], [7.6, 5.4, 0.0, "4 C at 2.06–2.12 Å", 0.21, "between the dislocations"], [0.0, 3.7, -10.2, "4 C at 1.97–2.04 Å", -0.96]]}, "structures_in_r²SCAN": {"about": "Of the main states. Atoms are given in Å from the guest, with z along the line, and at the core y normal to {001}. The crystal's nearest neighbours are 1.89 Å apart. A Löwdin charge depends on its basis, and suits only a comparison of the two places.", "clean_core": {"period_ang": 3.08, "in_6.16_ang_of_line": {"rings_of_3_4_5_or_7_atoms": {"5": 4, "7": 4}, "atoms_without_their_four_usual_neighbours": {"C bonded to 1 C and 3 Si": 4}}, "shortest_and_longest_bonds_ang": {"Si–C": [1.79, 2.07], "C–C": [1.64, 1.64]}, "least_and_greatest_bond_angle_deg": [92, 129]}, "at_the_core": {"ang_from_the_core's_middle": 3.0, "side": "away from the extra half-plane (stretched)", "clean_site's_Voronoi_volume_percent_over_the_crystal's": 19.8, "clean_site's_neighbours": {"C": 4}, "electron's_potential_energy_at_the_clean_site_over_the_far_atoms'_eV": -0.91, "nearest_atoms": "4 C at 2.22–2.27 Å", "ang_off_its_site": 0.2, "host_atoms_that_moved_over_0.3_bonds": 0, "Lowdin_charge_e": 1.52, "moment_added_to_the_cell_muB": 1.0, "guest's_Hirshfeld_moment_muB": 0.05, "charge_correction_eV": 0.09, "atoms": ["Mg 0.00 0.00 0.00", "C -1.99 0.98 -0.01", "C 1.99 0.98 -0.01", "C 0.00 -1.50 1.66", "C 0.00 -1.51 -1.69", "Si 0.00 -0.21 3.05", "Si 0.00 -0.20 -3.07", "Si -2.05 2.00 1.51", "Si 2.05 2.00 1.51", "Si -2.05 2.00 -1.53", "Si 2.05 2.00 -1.53", "Si -3.32 -0.29 -0.01", "Si 3.32 -0.29 -0.01", "Si -1.57 -2.56 1.54", "Si 1.57 -2.56 1.54", "Si -1.58 -2.56 -1.55", "Si 1.58 -2.56 -1.55"]}, "in_the_perfect_crystal": {"nearest_atoms": "4 C at 2.06–2.17 Å", "ang_off_its_site": 0.03, "host_atoms_that_moved_over_0.3_bonds": 0, "Lowdin_charge_e": 1.55, "moment_added_to_the_cell_muB": 1.0, "guest's_Hirshfeld_moment_muB": 0.06, "charge_correction_eV": 0.09, "atoms": ["Mg 0.00 0.00 0.00", "C -1.94 -0.71 -0.04", "C 0.03 2.06 -0.04", "C 1.01 -0.71 1.66", "C 1.03 -0.73 -1.77", "Si 0.04 -0.02 3.05", "Si -2.66 -0.03 1.49", "Si -0.86 2.52 1.49", "Si -2.67 -0.02 -1.55", "Si -0.87 2.53 -1.55", "Si -1.79 -2.52 -0.02", "Si 1.78 2.53 -0.02", "Si 2.69 -0.02 1.54", "Si 0.92 -2.53 1.54", "Si 0.00 0.00 -3.12", "Si 2.72 0.00 -1.56", "Si 0.91 -2.56 -1.56"]}}, "notes_on_the_results": {"doubts": ["So whatever happens over about 5 Å from a core may owe more to the cell than to a lone dislocation."]}, "run_times": ["r²SCAN relaxation of the host alone in the dipole's cell, with a search for lower electronic states, in our DFT code (560 atoms): 261 s on 16 vCPUs (AMD EPYC).", "a search of a defect's sites and shapes, with the learned potential PET-MAD, 2 runs (560 to 576 atoms): 223 to 308 s each on 16 vCPUs (AMD EPYC).", "r²SCAN relaxation of the defect in the dipole's cell, with a search for lower electronic states, in our DFT code, 10 runs (560 atoms): 26 to 79 s each on one H100.", "relaxations with a learned potential, and not DFT, 10 runs (560 to 576 atoms): 4 to 9 s each on one shared H100.", "HSE06 single point of the defect in the dipole's cell, with a search for lower electronic states, in our DFT code, 3 runs (560 atoms): 34 to 60 s each on one H100.", "HSE06 single point of the host alone in the dipole's cell, with a search for lower electronic states, in our DFT code (560 atoms): 32 s on one H100.", "r²SCAN relaxation of carriers that the clean core traps, in the dipole's cell, with a search for lower electronic states, in our DFT code, 2 runs (560 atoms): 290 to 336 s each on 16 vCPUs (AMD EPYC).", "dielectric-dependent r²SCAN hybrid single point of the defect in the dipole's cell, with a search for lower electronic states, in our DFT code (560 atoms): 51 s on one H100.", "dielectric-dependent r²SCAN hybrid single point of the host alone in the dipole's cell, with a search for lower electronic states, in our DFT code (560 atoms): 39 s on one H200.", "r²SCAN relaxation of the host alone in the perfect supercell, with a search for lower electronic states, in our DFT code (576 atoms): 245 s on 16 vCPUs (AMD EPYC).", "r²SCAN relaxation of the defect in the perfect supercell, with a search for lower electronic states, in our DFT code, 7 runs (576 atoms): 25 to 104 s each on one H100.", "HSE06 single point of the defect in the perfect supercell, with a search for lower electronic states, in our DFT code, 4 runs (576 atoms): 34 to 61 s each on one H100.", "HSE06 single point of the host alone in the perfect supercell, with a search for lower electronic states, in our DFT code (576 atoms): 29 s on one H200.", "dielectric-dependent r²SCAN hybrid single point of the defect in the perfect supercell, with a search for lower electronic states, in our DFT code (576 atoms): 47 s on one H100.", "dielectric-dependent r²SCAN hybrid single point of the host alone in the perfect supercell, with a search for lower electronic states, in our DFT code (576 atoms): 36 s on one H200."]}